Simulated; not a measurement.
{"step": "Ru(C6H6)(chd)* → Ru(C6H6)* + chd*", "covered_by": "CH3*, 10 in the cell, or 6.2 a nm²", "abbreviations": {"chd": "1,3-cyclohexadiene, C6H8", "C6H6": "benzene, C6H6"}, "face": "RuAl(100)", "about": "Part of a network of reactions for the thermal atomic layer deposition of RuAl on itself. The slab was cut from the crystal at rev-vdW-DF2's lattice (a = 2.993 Å), and is 8.8 Å thick, with its lowest 57% of atoms held and Al outermost. In rev-vdW-DF2 it had the lowest surface energy of 8 endings of 5 low-index faces that aren't polar, each in its smallest cell, at chemical potentials midway between those of the film's equilibria with its two neighbouring solids. In rev-vdW-DF2's tests of this slab with Cl, CO and an adatom, a finer k-mesh than the energies' moved an energy of adsorption by up to 0.02 eV (0.9%), a wider cell (where the site was the same) by 0.02 eV (0.9%), and more held layers by 0.02 eV (1.2%), where the percentages are of those energies' mean size.", "method": "Plane-wave PAW DFT in our DFT code. rev-vdW-DF2 made the structures and vibrations, from starts that learned potentials proposed, and r²SCAN+rVV10, optB88-vdW and RPBE are single points on those structures. optB88-vdW is close kin to rev-vdW-DF2, so their agreement shows little. RPBE has no dispersion, so it binds large fragments too weakly, to the slab and to each other. A star marks what is adsorbed. Energies are electronic, with no zero-point energy unless they say so. PET-MAD ran with D3 dispersion. The slab is Al72Ru54, with its lowest 72 atoms held, in a cell of 1.61 nm² by 30 Å, with a dipole correction. Its k-mesh is 2×2 shifted for structures and 3×3 for energies, which are extrapolated from a Gaussian smearing of 0.2 eV. Each energy had a search for lower electronic states. rev-vdW-DF2's also tested for a magnet, and the other methods have spin only where it found one. In a bond or a structure the slab's atoms are marked (s) and the layer's (l), and z is from the slab's highest atom under the layer alone. Atoms count as bonded within 1.22 times the sum of their covalent radii plus 0.1 Å, and hollows of different stacking aren't told apart. Wavenumbers are with the slab held still, so by the reduced mass the stretch of a bond to one of its atoms is too low, by up to about half where that atom is much the lighter. The layer is held still too, so the stretch of a heavy atom's bond to one of its light atoms can be several times too low. The layer's copies are spectators, and whatever the equation names is added to them. Every structure has that same count, which stay whole on the slab but are arranged anew, and its energy is taken against the layer alone, as its own search arranged it, which needn't be the lowest way. What is added can squeeze the spectators into the rest of a small cell, which can cost more than on a wide face at this coverage. Only a metal atom that is added, bare or in a complex, may bond to spectators, and not if one of its ligands is their like. Any other bond to one counts as another species, and so as another step. Whether such a layer would form, or last at a process's temperature, isn't tested here. Each reactant and product is at its lowest found, in a cell of its own with the whole layer. But Ru(C6H6)(chd)* was sought by landing the free molecule, so a lower form may lie behind a barrier. A path may pass through such a form, and the values still count from the given one.", "the_layer_alone_in_rev-vdW-DF2": {"copies_by_their_bonds": {"C to 1 Al": 10}}, "search": "The learned potential PET-MAD began 64 scans, tried tops in 272 further arrangements of the spectators, and refined the lowest. DFT tried 2 of its lowest paths, and a lower one may exist. Moves between sites, of the spectators too, are taken to be faster than the step.", "known_errors": ["Against 15 barriers of small molecules on Ru, Rh, Ir and NiAl, derived from measurements (three are those of functionals that match molecular beams, one of them RPBE), the mean absolute error was 0.41 eV (46% of the mean size) in rev-vdW-DF2, 0.50 (55%) in r²SCAN+rVV10, 0.35 (39%) in optB88-vdW and 0.16 (18%) in RPBE. On average rev-vdW-DF2 put the 7 from the gas 0.56 eV (77%) too low, the 5 splittings on the surface 0.29 eV (31%) too low and the 3 recombinations 0.28 eV (22%) too high. In rev-vdW-DF2, 29 differences between them of over 0.2 eV (0.87 on average) were 58% off, and 86% had the right sign. So rev-vdW-DF2 missed our pass mark (0.2 eV and 25%, with differences under 50% off and 85% right in sign). RPBE met it. Trends between faces are barely tested. No measured case had a halogen, a precursor or a large ligand, or was on Mo or a silicide.", "In all 26 whole reactions that were checked against tabulated enthalpies (of metal halides, carbonyls and RuO₄), all four methods put the way from the gaseous precursor to the film too far uphill, by a mean 1.6 to 1.9 eV a molecule (47% to 57% of the mean size). Their spread doesn't show this error, and how it's shared among the steps is unknown.", "That check is of clean faces. Among spectators only two values were checked, water's binding among O on Ru and CO's barrier to burning among O on Rh (with 0.44 of a layer, against the measured 0.5), and the mean absolute error was 0.18 eV (20% of the mean size) in rev-vdW-DF2, 0.33 (37%) in r²SCAN+rVV10, 0.18 (21%) in optB88-vdW and 0.27 (30%) in RPBE. These are too few for a pass.", "A lower arrangement may exist. A fragment that is no step's reactant has seldom had such a start.", "Of 161 random states and tops on covered faces, a search twice as long from another seed found one lower by over 0.1 eV for 29 (18%), by 1.12 eV at most, and only a higher one for 25. It found one for 1 of the 2 that had none.", "In 14 random cases with no spin in the narrower cells, VASP's r²SCAN+rVV10 gave the saddles' heights over their two ends within 0.008 eV of this program's on average (1.0% of their mean size), and 0.04 eV at worst."], "outcome": "On the lowest proposed path DFT couldn't converge this step's saddle, so the barrier is only an estimate, which may be too high or too low. The top is no stationary point: DFT relaxed it with its reacting coordinates held where PET-MAD's path was highest, and with springs on any other bond within the adsorbate that was about to part. Its distances from the slab were held too, as a first relaxation slid away from that point or was otherwise unsound. ", "in_rev-vdW-DF2": {"apart": {"Ru(C6H6)(chd)*": "no bond to the slab"}, "at_the_top": {"bonds_to_the_slab_Å": {"Ru1–Al(s)": [3.13], "C4–Al(s)": [2.15], "H5–Al(s)": [1.97], "C6–Al(s)": [2.25]}, "own_bonds_Å": {"Ru1–C2": 2.09, "Ru1–C4": 2.1, "C2–C4": 1.47, "Ru1–H5": 1.65, "C4–H5": 1.27, "C4–C6": 1.51, "C6–C8": 1.56, "C8–C11": 1.55, "Ru1–C14": 2.23, "C2–C14": 1.42, "C11–C14": 1.51, "C16–C18": 1.38, "C18–C20": 1.41, "Ru1–C22": 2.24, "C20–C22": 1.43, "C22–C24": 1.43, "C16–C26": 1.42, "C24–C26": 1.38}, "bader_charge_e": -0.77, "bader_charges_e": {"Ru1": 0.56, "C2": -0.1, "C4": -0.58, "C6": -0.52, "C8": 0.04, "C11": 0.06, "C14": -0.09, "C16": -0.02, "C18": -0.01, "C20": -0.08, "C22": -0.1, "C24": -0.03, "C26": -0.02}, "work_function_eV": {"the_layer_alone": 5.01, "with_it": 4.34}, "moment_of_the_cell_μB": 0.74, "wavenumbers_cm-1": "31i 58 67 86 96 118 135 149 162 168 193 216 228 252 308 337 404 442 446 502 534 553 585 591 598 671 698 712 765 797 825 845 855 868 883 895 939 943 954 961 970 997 1009 1016 1031 1049 1105 1145 1150 1155 1164 1178 1207 1238 1269 1280 1301 1327 1335 1344 1394 1423 1435 1440 1449 1519 1576 1870 2882 2940 2953 2995 3020 3046 3047 3065 3077 3092 3106 3120 3128", "to_the_nearest_spectators_Å": ["Ru1–C(l) 2.29", "H25–H(l) 1.87", "H27–H(l) 1.97", "H10–H(l) 2.07"]}}, "notes": ["On the clean face's lowest proposed path DFT found no saddle, as it only rises towards the products, so there is no top to compare.", "Past the top further bonds part, to give Ru* + chd* + C6H6*, so the path doesn't end at the equation's products.", "The top's structure and vibrations were found without spin. Its single point has spin, which lowers it by 0.02 eV in rev-vdW-DF2.", "In RPBE the reactant lies above the free molecule at this structure, so barriers and rates from that state mean little there."], "run_times": ["a search for a fragment's layers with the learned potential PET-MAD (214 atoms): 13,337 s on 16 vCPUs (Intel Xeon).", "anneals by molecular dynamics, and relaxations with a learned potential, and not DFT (166 atoms): 128 s on one shared H100.", "relaxations with a learned potential, and not DFT (166 atoms): 1 s on one shared H100.", "rev-vdW-DF2 relaxation of a slab in our DFT code, 4 runs (166 atoms): 156 to 810 s each on 16 vCPUs (AMD EPYC, Intel Xeon).", "rev-vdW-DF2 single point on a slab in our DFT code, with a search for lower electronic states, 4 runs (166 to 193 atoms): 47 to 1,396 s each on 16 vCPUs (AMD EPYC, Intel Xeon).", "a search for a fragment's poses with the learned potential PET-MAD (153 atoms): 1,210 s on 16 vCPUs (AMD EPYC).", "a search for a step's saddles with the learned potential PET-MAD, 2 runs (153 to 193 atoms): 7,518 to 14,439 s each on 16 vCPUs (AMD EPYC).", "a search for a fragment's poses among spectators with the learned potential PET-MAD (193 atoms): 1,170 s on 16 vCPUs (AMD EPYC).", "rev-vdW-DF2 search for a saddle and its ends in our DFT code, with the learned potential PET-MAD choosing the steps (193 atoms): 19,428 s on 16 vCPUs (Intel Xeon).", "r²SCAN+rVV10 single point on a slab in our DFT code, with a search for lower electronic states (166 atoms): 341 s on 16 vCPUs (Intel Xeon).", "optB88-vdW single point on a slab in our DFT code, with a search for lower electronic states (166 atoms): 135 s on 16 vCPUs (Intel Xeon).", "RPBE single point on a slab in our DFT code, with a search for lower electronic states (166 atoms): 164 s on 16 vCPUs (Intel Xeon).", "rev-vdW-DF2 relaxation of a held top in our DFT code, with the learned potential PET-MAD choosing the steps (193 atoms): 484 s on 16 vCPUs (Intel Xeon).", "r²SCAN+rVV10 single point on a slab in our DFT code, with a search for lower electronic states (193 atoms): 205 s on 32 vCPUs (AMD EPYC).", "optB88-vdW single point on a slab in our DFT code, with a search for lower electronic states (193 atoms): 484 s on 32 vCPUs (Intel Xeon).", "RPBE single point on a slab in our DFT code, with a search for lower electronic states (193 atoms): 159 s on 32 vCPUs (AMD EPYC).", "rev-vdW-DF2 force constants of an adsorbate by finite differences in our DFT code, 5 runs (193 atoms): 1,435 to 3,932 s each on 16 vCPUs (AMD EPYC, Intel Xeon)."]}